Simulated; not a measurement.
{"formula": "ScPd2Al", "space_group": "Fm-3m", "property": "shifts of the vibrations at Γ with pressure", "method": {"name": "harmonic modes at Γ, from force constants by perturbation theory in r²SCAN, in cells with 2% less and more volume, with the shape and atoms relaxed", "program": "The DFT code, with our own scripts for the modes and their slopes", "known_error": "In our only test on a metal, Sb, the slope was nearly twice the measured one, while in 14 insulators without moments, half of 62 measured slopes, all under 10 cm⁻¹ per GPa, were met within 0.4."}, "notes": ["A Grüneisen parameter is −d ln ν/d ln V, and a slope is that times the frequency over the bulk modulus, both at zero pressure and 0 K.", "In our tests, two codes' Grüneisen parameters differed by up to 0.15 for lines above 170 cm⁻¹, and mostly by up to 0.4 for those from 90 to 150, and none under 90 was compared. For a line near 90 cm⁻¹ that pressure softens fast, they were −5.9 and −4.4.", "In our tests on 20 non-magnetic metals in r²SCAN, 1.5 times the k-points along each axis changed the highest line's Grüneisen parameter by 3% or less in 18, and by 10 and 14% in the other two.", "The k-points can move a metal's low modes far: in our tests a denser mesh raised one by half in one metal, and made a large imaginary one real in another."], "caution": "Some of these results are doubtful; see the notes after them.", "structure": {"cell": {"a": 6.342}, "sites": [["Sc", "4a", 0, 0, 0], ["Pd", "8c", 0.25, 0.25, 0.25], ["Al", "4b", 0.5, 0.5, 0.5]], "relaxed_in": "r²SCAN", "starting_structure": "a calculated one from the Materials Project"}, "values": {"highest_mode_slope_cm-1_per_GPa": 3.4, "highest_mode_gruneisen_parameter": 1.81, "least_gruneisen_parameter_of_modes_from_50_cm-1": 1.81, "modes": [{"frequency_cm-1": 101, "symmetry": "T2g", "allowed_in": "Raman", "gruneisen_parameter": 3.6, "slope_cm-1_per_GPa": 2.5, "kinetic_energy_and_motion": "Pd 100%"}, {"frequency_cm-1": 204, "symmetry": "T1u", "allowed_in": "infrared", "gruneisen_parameter": 2.52, "slope_cm-1_per_GPa": 3.6, "kinetic_energy_and_motion": "Al 45%, Sc 31%, Pd 24%"}, {"frequency_cm-1": 270, "symmetry": "T1u", "allowed_in": "infrared", "gruneisen_parameter": 1.81, "slope_cm-1_per_GPa": 3.4, "kinetic_energy_and_motion": "Sc 54%, Al 45%"}], "bulk_modulus_GPa": 142}, "ground_state": {"method": "r²SCAN", "program": "dft", "energy_above_hull_meV_per_atom": 0, "magnetic_order": "none"}, "notes_on_the_results": {"notes": ["If it's really a metal, free electrons largely hide the infrared lines.", "A separate calculation of its harmonic spectrum, by frozen waves, found no imaginary mode at its own wavevectors.", "The remaining notes are on the crystal's structure and ground state.", "Learned potentials relaxed some other structures of this formula and put them higher, and DFT didn't calculate them, so one may still be lower."]}, "run_times": {"this_property": ["r²SCAN relaxation in a fixed cell, 3 runs (4 atoms, 15×15×15 k-mesh, 1 step): 12 to 19 s each on 4 vCPUs (Intel Xeon), summing to 48 s.", "r²SCAN DFPT Γ-point phonons with their ground state, 3 runs (4 atoms, 15×15×15 k-mesh): 2.2 to 2.7 min each on 16 vCPUs (Intel Xeon), summing to 7.4 min.", "Together these used 2.0 vCPU-hours."]}}